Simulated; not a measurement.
{"formula": "LaPt2", "space_group": "Fd-3m", "property": "relaxed structure and ground state", "method": {"name": "SCAN", "program": "VASP 6.6.1", "in_general": "The crystal is relaxed with density functional theory in VASP, a plane-wave PAW code, using SCAN, a meta-GGA functional, with spin. DFT starts from a learned potential's guess (PET-MAD or PET-OMat) where that lies near the starting structure, and from the starting structure too where the guess goes far. A few collinear magnetic orders are tried wherever a moment survives, and the relaxation keeps the starting symmetry unless such an order lowers it. All this is at 0 K, for perfectly ordered crystals, without zero-point energy, spin–orbit coupling, a Hubbard U or long-range dispersion forces. VASP gives the energies, forces and stresses, and our own optimiser moves the atoms and the cell, with the stress corrected for the finite cutoff."}, "values": {"volume_Å3_per_atom": 19.42, "density_g_per_cm3": 15.08, "formation_energy_eV_per_atom": -1.274, "band_gap_eV": 0.0, "magnetic_order": "none"}, "structure": {"origin_choice": 2, "cell": {"a": 7.753}, "sites": [["La", "8a", 0.125, 0.125, 0.125], ["Pt", "16d", 0.5, 0.5, 0.5]], "relaxed_in": "SCAN", "starting_structure": "a measured one from the Crystallography Open Database", "before_relaxation": {"space_group": "Fd-3m", "origin_choice": 2, "cell": {"a": 7.781}, "sites": [["La", "8a", 0.125, 0.125, 0.125], ["Pt", "16d", 0.5, 0.5, 0.5]]}}, "measured": ["Measured at an unlisted temperature: a = 7.781 Å (Erdmann and Keller, Journal of Solid State Chemistry 7, 40, 1973; COD 1523578). The relaxed volume is 1.1% smaller."], "notes_on_the_results": {"notes": ["Relaxed LaPt₂: space group Fd-3m, 6 atoms in the primitive cell, 19.42 Å³ per atom, 15.08 g/cm³", "Neighbours: La has 12 Pt at 3.21 Å and 4 La at 3.36 Å. Pt has 6 Pt at 2.74 Å and 6 La at 3.21 Å [icosahedron].", "Formation energy: −1.274 eV per atom, from double hcp La (space group P6_3/mmc) and fcc Pt (space group Fm-3m, ferromagnetic in SCAN, unlike the real metal).", "Magnetism: no moments. No lower state came from starting with parallel spins.", "Band gap (SCAN): none, so it is a metal. Its electrons could fill whole bands, but these overlap the next by at least 0.76 eV. The density of states at the Fermi level, averaged over about 0.1 eV, is 0.30 per eV per atom."]}, "run_times": {"this_calculation": ["VASP, SCAN single point, 4 runs (6 atoms): from 55 s (6×6×6 k-mesh, light settings) to 1.8 min (6×6×6 k-mesh, spin-polarised, light settings) on 4 vCPUs (Intel Xeon), summing to 5.6 min.", "The learned potential PET-OMat, finite-difference Hessian to precondition DFT's relaxation (6 atoms): 8 s on 4 vCPUs (AMD EPYC).", "VASP, SCAN relaxation (6 atoms, 6×6×6 k-mesh, 3 steps): 3.3 min on 4 vCPUs (Intel Xeon).", "VASP, SCAN single point with band energies (6 atoms, 7×7×7 k-mesh, bands at 227 k-points): 11 min on 4 vCPUs (Intel Xeon).", "Together these used 82 vCPU-minutes."]}}